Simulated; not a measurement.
{"formula": "HfSe2.667S0.333", "space_group": "P2_1/m", "property": "random alloy", "of": {"alloy": "Hf(Se1-xSx)3", "x": 0.111}, "method": {"name": "r²SCAN+rVV10 on a special quasirandom cell of 96 atoms, at 0 K and without the entropy of mixing; the gap is HSE06's without spin–orbit coupling, self-consistent on one k-point, plus what a dense mesh adds in the end members, and with degenerate band edges averaged", "program": "The DFT code, and icet 4.0 for the arrangement", "known_error": "In our tests on 150 semiconductors to which it gave 1 to 4 eV, HSE06 missed the measured gap by 0.3 eV on average, and was up to about 1 eV too narrow in ionic ones; in 15 alloys, mostly of tetrahedral semiconductors, its bowing was 0.2 eV off on average."}, "notes": ["The distances are means over each shared site's 1 or 4 nearest atoms.", "S is spread evenly over 3 kinds of site, though real atoms may prefer one.", "The formation energy is relative to hcp Hf, trigonal Se and orthorhombic S₈.", "Coordinates of k are in the reciprocal axes of the conventional cell."], "values": {"band_gap_eV": 1.06, "band_gap_with_spin_orbit_eV": 1.01, "gap_type": "indirect", "valence_top_at": "near k = (0.12, 0, 0.02)", "conduction_bottom_at": "zone-boundary point k = (0.5, 0, 0)", "least_direct_gap_eV": 1.46, "gaps_to_the_conduction_edge_at_other_points_eV": {"zone-boundary point k = (0.5, 0, −0.5)": 1.11, "zone-boundary point k = (0, 0, 0.5)": 1.39}, "bowing_at_this_x_eV": 0.41, "end_members_gaps_in_this_structure_eV": {"HfSe3": 0.94, "HfS3": 2.01}, "mixing_energy_meV_per_atom": 5.6, "interaction_parameter_eV_per_shared_site": 0.075, "formation_energy_eV_per_atom": -1.192, "density_g_per_cm3": 7.11, "volume_Å3_per_atom": 23.34, "volume_above_vegards_law_percent": 0.4, "mean_nearest_neighbour_distances_Å": {"Hf–Se": 2.78, "Hf–S": 2.72, "Se–Se": 2.36, "Se–S": 2.23, "S–S": 2.09}}, "structure": {"cell": {"a": 5.375, "b": 3.711, "c": 9.443, "beta": 97.63}, "sites": [["Hf", "2e", 0.2141, 0.25, 0.3439], [{"Se": 0.889, "S": 0.111}, "2e", 0.0444, 0.25, 0.8252], [{"Se": 0.889, "S": 0.111}, "2e", 0.6136, 0.25, 0.8298], [{"Se": 0.889, "S": 0.111}, "2e", 0.7373, 0.25, 0.4469]], "relaxed_in": "r²SCAN+rVV10", "starting_structure": "one between the relaxed HfSe3 and HfS3, both begun in the structure of HfSe3, which is a calculated one from the Materials Project"}, "ground_state": {"method": "r²SCAN+rVV10", "program": "dft", "energy_above_hull_meV_per_atom": 13}, "notes_on_the_results": {"notes": ["The gap with spin–orbit coupling is HSE06's, less the 0.05 eV that the coupling takes from r²SCAN+rVV10's gap in this cell.", "The bowing is of the gap from near k = (0.12, 0, 0.02) to zone-boundary point k = (0.5, 0, 0), which is 0.94 eV in HfSe3 and 2.36 in HfS3.", "Among measured and predicted phases the hull is of HfSe3 (P2_1/m) and HfSe2S (P2_1/m), and lies 7 meV per atom below the end members in this structure, from which the mixing energy is taken.", "The structure is the supercell's average, in HfSe3's symmetry, and the atoms lie up to 0.17 Å from its sites. A learned potential took the relaxation's first steps, and DFT finished it."]}, "run_times": {"this_property": ["r²SCAN+rVV10 single point, 3 runs (8 atoms): from 8 s (48 k-points, spin-polarised) to 10 s (256 k-points) on 4 vCPUs (AMD EPYC), summing to 26 s.", "r²SCAN+rVV10 relaxation, 2 runs (8 atoms): 28 s (210 k-points, 5 steps) and 60 s (96 k-points, 7 steps) on 4 vCPUs.", "r²SCAN+rVV10 single point with band energies (8 atoms, 126 k-points, bands at 191 k-points): 6 s on 16 vCPUs (AMD EPYC).", "r²SCAN+rVV10 single point with band energies, 2 runs (8 atoms, 126 k-points): 13 s (bands at 24 k-points) and 13 s (bands at 19 k-points) on 4 vCPUs (AMD EPYC).", "r²SCAN+rVV10+SOC single point with band energies, 2 runs (8 atoms, 72 k-points): 7 s (bands at 14 k-points) and 21 s (with a search for the band edges over many further k-points) on 16 vCPUs.", "The learned potential PET-MAD, first guess at the structure, which DFT may not use (8 atoms): 13 s on 4 vCPUs (AMD EPYC).", "r²SCAN+rVV10 single point, 4 runs (8 atoms): from 11 s to 16 s (both of those: 96 k-points) on 4 vCPUs (AMD EPYC), summing to 52 s.", "r²SCAN+rVV10 relaxation, 3 runs (8 atoms): from 12 s (60 k-points, 4 steps) to 19 s (60 k-points, 8 steps) on 4 vCPUs (AMD EPYC), summing to 48 s.", "r²SCAN+rVV10 relaxation, 2 runs: 10 s (8 atoms, 252 k-points, 3 steps) and 3.6 min (96 atoms, 2×2×2 k-mesh, 6 steps) on 16 vCPUs (AMD EPYC).", "r²SCAN+rVV10 single point with band energies, 2 runs: 7 s (8 atoms, 60 k-points, bands at 126 k-points) and 55 s (96 atoms, 1 k-point, bands at 4 k-points) on 16 vCPUs (AMD EPYC).", "r²SCAN+rVV10 single point with band energies, 4 runs (8 atoms): from 7 s (12 k-points, bands at 4 k-points) to 10 s (60 k-points, bands at 32 k-points) on 4 vCPUs (AMD EPYC), summing to 34 s.", "The learned potential PET-MAD, relaxations of the shaken end members, with the choice of their supercell (96 atoms): 72 s on 4 vCPUs (AMD EPYC).", "HSE06 single point with band energies, 4 runs (8 atoms, bands at 4 k-points): from 19 s to 28 s (both of those: 12 k-points) on 16 vCPUs (AMD EPYC), summing to 89 s.", "icet and the learned potential PET-MAD, search for a special quasirandom structure, and its relaxation to start DFT from (96 atoms): 78 s on 4 vCPUs (AMD EPYC).", "r²SCAN+rVV10+SOC single point with band energies, 2 runs (8 atoms, 12 k-points, bands at 4 k-points): 12 to 19 s each on 4 vCPUs (AMD EPYC).", "r²SCAN+rVV10+SOC single point with band energies (96 atoms, 1 k-point, bands at 2 k-points): 4.9 min on 16 vCPUs (AMD EPYC).", "HSE06 single point with unfolded bands (96 atoms, 1 k-point, bands at 4 k-points): 94 min on 32 vCPUs (AMD EPYC).", "Together these used 54 vCPU-hours.", "Of these, the runs added for a random alloy's supercell (methods run: r²SCAN+rVV10, a learned potential, HSE06, r²SCAN+rVV10+SOC) used 54 vCPU-hours.", "A calculation may also rest on runs that weren't added for it.", "Its runs, timed or not, include those on its pure end members."]}}